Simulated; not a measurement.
{"formula": "Ba3AsP", "space_group": "P2_1/c", "property": "relaxed structure and formation energy", "method": {"name": "r²SCAN+rVV10", "program": "dft", "known_error": "On compounds with a large volume per atom in our tests, it missed measured formation enthalpies by 0.06 eV per atom and volumes by 1.7% on average. Its competing phases and elements may have used one too. Put on one zero, their energies agreed within 0.13 meV per atom in nine of ten, but about one magnetic run in fifty ended in another state."}, "notes": ["The hull is built from a list of measured and predicted phases of these elements, in the same method. Most of those were relaxed by a learned potential and then loosely by DFT, which in a few left the potential's cell as it was.", "A label such as Ba1 counts that element's sites, in the structure's order.", "The formation energy is relative to bcc Ba, grey As and black P (measured enthalpies usually start from red P or else from white P, which lies higher).", "Our list of phases has no other structure of this formula, so none was compared."], "caution": "Some of these results are doubtful; see the notes after them.", "structure": {"cell": {"a": 9.278, "b": 8.899, "c": 9.068, "beta": 97.44}, "sites": [["Ba", "4e", 0.0706, 0.015, 0.231], ["Ba", "4e", 0.2888, 0.108, 0.5882], ["Ba", "4e", 0.3821, 0.6852, 0.5112], ["As", "4e", 0.0551, 0.7231, 0.0117], ["P", "4e", 0.4216, 0.0841, 0.2653]], "relaxed_in": "r²SCAN+rVV10", "before_relaxation": {"source": "a calculated one from the Alexandria database", "space_group": "P2_1/c", "cell": {"a": 9.378, "b": 9.047, "c": 9.2, "beta": 97.32}, "sites": [["Ba", "4e", 0.0693, 0.0157, 0.2328], ["Ba", "4e", 0.2945, 0.1101, 0.5878], ["Ba", "4e", 0.3781, 0.6788, 0.5199], ["As", "4e", 0.0515, 0.7243, 0.0097], ["P", "4e", 0.424, 0.0896, 0.2644]]}}, "values": {"formation_energy_eV_per_atom": -1.261, "energy_above_hull_meV_per_atom": 45, "cohesive_energy_eV_per_atom": 3.92, "band_gap_eV": 0.7, "gap_is_direct": false, "least_direct_gap_eV": 0.75, "density_g_per_cm3": 4.63, "volume_Å3_per_atom": 37.12, "magnetic_order": "none", "dimensions_of_bonding": 3, "is_polar": false, "nearest_neighbours_Å": {"Ba–As": 3.14, "Ba–P": 3.27}, "neighbours": {"Ba1": "4 As (1 at 3.26, 2 at 3.31 and 1 at 3.33 Å) and 1 P at 3.29 Å [BaAs₄P square pyramid]", "Ba2": "3 P (1 at 3.31 and 2 at 3.33 Å), 2 As at 3.36 and 3.67 Å and 2 Ba at 3.68 and 3.77 Å", "Ba3": "1 As at 3.14 Å and 3 P (1 at 3.27, 1 at 3.31 and 1 at 3.41 Å) [BaAsP₃, with angles of 91 to 133°]", "As": "7 Ba at 3.14 to 3.67 Å", "P": "7 Ba at 3.27 to 3.41 Å"}, "lowest_mixture_of_other_formulas": [{"formula": "Ba3As2", "space_group": "I-42d", "share_of_atoms": 0.5, "formation_energy_eV_per_atom": -1.353, "structure_is_by_analogy": true}, {"formula": "Ba3P2", "space_group": "I-42d", "share_of_atoms": 0.5, "formation_energy_eV_per_atom": -1.259, "structure_is_from": "the Materials Project"}], "energy_above_that_mixture_meV_per_atom": 45}, "notes_on_the_results": {"notes": ["DFT reaches this structure both by itself and after a learned potential has taken the relaxation's first steps. No distortion of lower symmetry was looked for, except any that an order of spins or orbitals brings, so the crystal may be unstable against one.", "With a gap as narrow as this crystal's, r²SCAN+rVV10 can put the wrong valley lowest, as it does in Ge.", "Through its 4 As and 1 P, Ba1 shares a face with 1 Ba, edges with 7 Ba, and corners with 13 Ba (Ba–As/P–Ba 92 to 166°). Through its 2 As and 3 P, Ba2 shares a face with 1 Ba, edges with 7 Ba, and corners with 13 Ba (Ba–P/As–Ba 87 to 164°). Through its 1 As and 3 P, Ba3 shares edges with 5 Ba, and corners with 14 Ba (Ba–P/As–Ba 87 to 164°).", "No moments survive from a start with parallel spins.", "The band gap is indirect, from Γ to a point near k = (0.06, 0, 0.33). At their nearest, the two edges' k-points lie 0.24 Å⁻¹ apart. The least direct gap lies at Γ. Here k is in the reciprocal axes of the conventional cell.", "At its size, the gap in r²SCAN+rVV10 is typically 20 to 40% too narrow, by our tests, and can be under half the real one."]}, "run_times": {"relaxation_and_ground_state": ["The learned potential PET-MAD, first guess at the structure, which DFT may not use (20 atoms): 15 s on 4 vCPUs (AMD EPYC).", "r²SCAN+rVV10 single point, 2 runs (20 atoms, 16 k-points, spin-polarised): 13 to 14 s each on 16 vCPUs (AMD EPYC).", "r²SCAN+rVV10 relaxation, 3 runs (20 atoms): from 13 s (16 k-points, 5 steps) to 19 s (24 k-points, 6 steps) on 16 vCPUs (AMD EPYC), summing to 49 s.", "r²SCAN+rVV10 single point with band energies, 3 runs (20 atoms, 36 k-points): from 12 s (bands at 11 k-points) to 25 s (bands at 89 k-points) on 16 vCPUs (AMD EPYC), summing to 55 s.", "Together these used 36 vCPU-minutes."]}}